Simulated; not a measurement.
{"formula": "BaNi2Ga2", "space_group": "P2_1/c", "property": "relaxed structure and formation energy", "method": {"name": "r²SCAN", "program": "dft", "known_error": "On alloys and other crystals with few anions or none in our tests, it missed measured formation enthalpies by 0.05 eV per atom and volumes by 1.5% on average. Its competing phases and elements may have used any of our builds. Put on one zero, their energies agreed within 0.13 meV per atom in nine of ten, but about one magnetic run in fifty ended in another state."}, "notes": ["DFT took every step of the relaxation. No distortion of lower symmetry was looked for, except any that an order of spins or orbitals brings, so the crystal may be unstable against one.", "The hull is built from a list of measured and predicted phases of these elements, in the same method. Most of those were relaxed by a learned potential and then loosely by DFT, which in a few left the potential's cell as it was.", "In our tests the cohesive energies of 22 transition metals missed by 0.4 eV per atom on average, and a compound carries its elements' errors in proportion.", "The states at the Fermi level are averaged over about 0.1 eV.", "A label such as Ni1 counts that element's sites, in the structure's order.", "The formation energy is relative to bcc Ba, ferromagnetic fcc Ni and α-Ga.", "Our list of phases has no other structure of this formula, so none was compared."], "caution": "Some of these results are doubtful; see the notes after them.", "structure": {"cell": {"a": 8.108, "b": 6.438, "c": 7.719, "beta": 95.07}, "sites": [["Ba", "4e", 0.2349, 0.1068, 0.4933], ["Ni", "4e", 0.1527, 0.6741, 0.6698], ["Ni", "4e", 0.3686, 0.6037, 0.3913], ["Ga", "4e", 0.0722, 0.5757, 0.3689], ["Ga", "4e", 0.4432, 0.6489, 0.6877]], "relaxed_in": "r²SCAN", "before_relaxation": {"source": "a calculated one from the Open Quantum Materials Database", "space_group": "P2_1/c", "cell": {"a": 8.22, "b": 6.387, "c": 7.885, "beta": 96.07}, "sites": [["Ba", "4e", 0.2353, 0.1086, 0.4995], ["Ni", "4e", 0.1524, 0.6708, 0.6713], ["Ni", "4e", 0.3705, 0.6016, 0.3956], ["Ga", "4e", 0.0727, 0.5783, 0.3694], ["Ga", "4e", 0.4425, 0.65, 0.6913]]}}, "values": {"formation_energy_eV_per_atom": -0.391, "energy_above_hull_meV_per_atom": 24, "cohesive_energy_eV_per_atom": 3.8, "band_gap_eV": 0.0, "states_at_fermi_level_per_eV_per_atom": 0.5, "unenhanced_sommerfeld_coefficient_mJ_per_K2_per_mol_of_atoms": 1.19, "density_g_per_cm3": 6.52, "volume_Å3_per_atom": 20.07, "magnetic_order": "none", "dimensions_of_bonding": 3, "is_polar": false, "nearest_neighbours_Å": {"Ni–Ga": 2.33, "Ba–Ni": 3.11}, "neighbours": {"Ba": "6 Ni at 3.11 to 3.57 Å and 9 Ga at 3.40 to 3.76 Å [1 more Ni at 3.75 Å]", "Ni1": "4 Ga at 2.35 to 2.44 Å, 2 Ni at 2.74 and 2.93 Å and 3 Ba (1 at 3.11, 1 at 3.20 and 1 at 3.57 Å)", "Ni2": "4 Ga (1 at 2.33, 2 at 2.35 and 1 at 2.40 Å), 3 Ni (1 at 2.74, 1 at 2.92 and 1 at 2.93 Å) and 3 Ba (1 at 3.44, 1 at 3.49 and 1 at 3.53 Å)", "Ga1": "4 Ni at 2.36 to 2.44 Å, 1 Ga at 2.62 Å and 4 Ba at 3.40 to 3.58 Å", "Ga2": "4 Ni (1 at 2.33 and 3 at 2.35 Å), 4 Ba (2 at 3.44, 1 at 3.45 and 1 at 3.65 Å) and 4 Ga (2 at 3.46, 1 at 3.66 and 1 at 3.74 Å)"}, "lowest_mixture_of_other_formulas": [{"formula": "BaNi2Ga3", "space_group": "Cmcm", "share_of_atoms": 0.6, "formation_energy_eV_per_atom": -0.483, "structure_is_by_analogy": true}, {"formula": "BaNi2Ga", "space_group": "R-3m", "share_of_atoms": 0.4, "formation_energy_eV_per_atom": -0.313, "structure_is_from": "OQMD"}], "energy_above_that_mixture_meV_per_atom": 24}, "notes_on_the_results": {"notes": ["Started from a learned potential's guess instead, DFT relaxes the crystal into another form, which isn't clearly lower.", "The relaxed crystal is itself among the listed phases, one built by analogy with a form of BaPt₂Ga₂.", "No lower state came from starting with parallel or opposed spins."]}, "run_times": {"relaxation_and_ground_state": ["The learned potential PET-OMat, first guess at the structure, which DFT may not use (20 atoms): 15 s on 4 vCPUs (AMD EPYC).", "r²SCAN single point, 2 runs (20 atoms, 24 k-points, spin-polarised): 29 to 30 s each on 4 vCPUs (AMD EPYC).", "r²SCAN single point, 21 runs (20 atoms): from 8 s (90 k-points, light settings) to 31 s (90 k-points, spin-polarised, light settings) on 16 vCPUs, summing to 6.7 min.", "r²SCAN relaxation, 3 runs (20 atoms): from 15 s (48 k-points, 5 steps) to 44 s (96 k-points, 9 steps) on 16 vCPUs, summing to 89 s.", "r²SCAN single point with band energies (20 atoms, 120 k-points, bands at 184 k-points): 40 s on 16 vCPUs (AMD EPYC).", "Together these used 2.4 vCPU-hours."]}}